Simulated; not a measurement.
{"formula": "Sc3GaTe6", "space_group": "Cmc2_1", "property": "point defect", "of": {"defect": "Ga on Te's site", "site": ["Te", "4a", 0, 0.462, 0.7975]}, "method": {"name": "r²SCAN+rVV10 supercell at one k-point, searched from several starting structures in PBEsol, corrected for its size, and set against HSE06's band edges", "program": "VASP 6.6.1, with our DFT code for the band edges and the permittivity, and pydefect 0.10.1 for the correction", "known_error": "This sort of defect wasn't checked systematically, but donors' levels deeper than 0.1 eV were 0.4 eV from measured ones on average, and anion vacancies' 0.6 eV; formation energies were 0.5 eV off for Schottky and Frenkel pairs, nearly all in halides, and a like calculation of neutral oxygen vacancies was 0.8 eV off."}, "notes": ["Charges from +3 to −3 were calculated, in a supercell of 60 atoms whose images lie 11.5 Å apart. There, at one mean-value k-point, away from Γ, VASP relaxed 20 defect structures with PBEsol, and then, with r²SCAN+rVV10, the best at each charge that the defect held. A relaxation stops, often at its first step in the second functional, once it is predicted to gain under 4 meV more in the first or 8 meV in the second, and that gain is counted. One that runs out of steps may have up to 50 meV left. The size correction (after Kumagai and Oba) uses a static permittivity of 18 to 20 by axis. Of three sites it is on the one that is lowest at a charge of −3, by 0.09 and 0.45 eV in PBEsol. Its other charges were started only there, and on another site its levels may differ. Of the four sites that Te has, only three were calculated.", "The remaining notes are on the crystal's structure and ground state.", "Without spin–orbit coupling, a narrow gap in r²SCAN+rVV10 of a compound of Sb, Te, Hg or Tl can be too wide as well as too narrow."], "caution": "Some of these results are doubtful; see the notes after them.", "structure": {"cell": {"a": 11.577, "b": 14.314, "c": 6.951}, "sites": [["Sc", "4a", 0, 0.0924, 0], ["Sc", "8b", 0.1815, 0.4036, 0.11], ["Ga", "4a", 0, 0.2938, 0.6392], ["Te", "4a", 0, 0.2793, 0.267], ["Te", "4a", 0, 0.462, 0.7975], ["Te", "8b", 0.1648, 0.039, 0.3017], ["Te", "8b", 0.1721, 0.225, 0.8374]], "relaxed_in": "r²SCAN+rVV10", "starting_structure": "a calculated one from the Alexandria database"}, "values": {"host_band_gap_eV": 1.05, "stable_charges": [3, 1, 0, -1], "further_charges_may_be_stable": true, "transition_levels": [{"charges": "+3/+1", "above_valence_band_eV": 0.15, "below_conduction_band_eV": 0.9}, {"charges": "+1/0", "above_valence_band_eV": 0.78, "below_conduction_band_eV": 0.27}, {"charges": "0/-1", "above_valence_band_eV": 0.84, "below_conduction_band_eV": 0.21}], "formation_energy_with_fermi_level_at_valence_band_top_eV": {"+3": 1.35, "+2": 1.57, "+1": 1.65, "0": 2.43, "-1": 3.27}, "formation_energy_with_fermi_level_in_mid_gap_eV": 2.18, "growth_for_these_energies": {"favours_the_defect": "most", "chemical_potentials_from_elements_at_0_K_eV": {"Ga": -0.51, "Te": -0.32}, "in_equilibrium_with": ["the phases into which the crystal would decompose, in its place", "solid Sc₂Te₃ from the Materials Project", "solid GaTe from the Materials Project"]}, "opposite_growth": {"chemical_potentials_from_elements_at_0_K_eV": {"Ga": -0.97, "Te": -0.01}, "in_equilibrium_with": ["the phases into which the crystal would decompose, in its place", "solid Sc₂Te₃ from the Materials Project", "solid Ga₂Te₅ from the Materials Project"], "adds_to_formation_energy_eV": 0.76}, "unpaired_electrons": {"+3": 0, "+1": 0, "0": 1, "-1": 0}, "capture_of_a_carrier": {"charge_before": 0, "captures": "hole", "zero_phonon_line_eV": 0.78, "relaxation_energy_eV": 0.38, "mean_phonon_energy_meV": 14, "huang_rhys_factor": 26.6, "classical_barrier_to_nonradiative_capture_eV": 0.11, "emission_peak_if_radiative_eV": 0.4, "emission_width_at_300_K_eV": 0.33}}, "ground_state": {"method": "r²SCAN+rVV10", "program": "our DFT code", "energy_above_hull_meV_per_atom": 108, "magnetic_order": "none"}, "notes_on_the_results": {"notes": ["Aligned by the mean electrostatic potential, HSE06's valence-band top lies 0.17 eV below r²SCAN+rVV10's, and its conduction-band bottom 0.23 eV above r²SCAN+rVV10's, whose gap is 0.65 eV with the supercell's settings. These values leave out spin–orbit coupling, which narrows the ground state's gap by 0.07 eV. Unless it is said below, a deep level stays put while those edges move, so its depth changes by that edge's shift.", "The level (+3/+1) takes more than one electron at once, but there the charge +2 lies 0.07 eV higher, so near that a negative U isn't shown.", "At a charge of −1, it has 1 Ga at 2.60 Å, 1 Te at 2.85 Å and 4 Sc at 2.92 to 3.27 Å, where Te had 1 Ga at 2.65 Å and 4 Sc at 3.13 Å, and lies 0.5 Å off the site. At a charge of 0, with one unpaired electron and 75% of the atoms' spin on one Ga and four Sc, it has 1 Ga at 2.53 Å, 1 Te at 2.86 Å and 3 Sc at 2.95 to 3.53 Å, where Te had 1 Ga at 2.65 Å and 4 Sc at 3.13 Å, and lies 0.4 Å off the site, and one Te atom has moved 0.8 Å towards the defect's site. At a charge of +1, it has 1 Ga at 2.48 Å, 2 Sc at 2.84 to 3.33 Å and 1 Te at 2.86 Å, where Te had 1 Ga at 2.65 Å and 4 Sc at 3.13 Å, and lies 0.5 Å off the site, and one Te atom has moved 1.0 Å towards the defect's site. At a charge of +3, it has 1 Ga at 2.61 Å, 3 Te at 2.80 to 3.08 Å and 3 Sc at 3.28 to 3.59 Å, where Te had 1 Ga at 2.65 Å and 4 Sc at 3.13 Å, and lies 0.5 Å off the site.", "These energies put the crystal 108 meV per atom above its competing phases of other formulas, so it is taken as level with them, which narrows the chemical potentials' range or fixes them.", "At a charge of 0 the defect can capture a hole from the valence-band top, which frees 0.78 eV. The atoms then move, by 6.8 amu^½ Å in mass-weighted distance, and give 0.38 eV to phonons, so the emission peaks at 0.40 eV. Of that relaxation, 0.06 eV is the correction for the cell's size, mostly for the ions' polarisation beyond it. The motion and its forces are only those within the cell. By the forces that set off that motion, the phonons' mean energy is 14 meV, and so the Huang–Rhys factor is 27. That makes the band 0.17 eV wide at half its height in the cold, and 0.33 eV at 300 K. The two states' parabolas cross 0.11 eV up, which is the classical barrier to capture without light. Any error in HSE06's gap passes into these energies. Stiff modes rule the phonons' mean energy, so the Huang–Rhys factor is a lower bound. In our tests in GaN, this method's emission peaks were 0.15 to 0.9 eV too low.", "That near the valence-band top, and at so high a charge, (+3/+1) may not lie in the gap at all, given the error of the correction for the cell's size.", "A separate search, for the crystal's doping limits, found this defect lower, with a formation energy at the valence-band top of 1.00 eV at a charge of +3, though perhaps on another site. So a stable charge or a level may be missing or wrong here.", "No growth is in equilibrium with so unstable a crystal. Its own atoms' chemical potentials are on average 0.11 eV higher than those that are used, and one element's may be several times that, which would shift the formation energies, but not the levels.", "The level (+3/+1) lies inside r²SCAN's own valence band, and would leave the gap if it moved with that edge to HSE06's. The level (0/−1) lies inside r²SCAN's own conduction band, and would leave the gap if it moved with that edge to HSE06's. The charge 0 is stable by only 0.03 eV, which is within this method's error, so it may not be stable at all. No charge more positive than +3 was calculated, though it may reach one, so a level may be missing, and the formation energy too high. Only the nearest neighbours are listed, so longer bonds may be left out."]}, "run_times": {"this_property": ["Our DFT code, r²SCAN single point, 2 runs (20 atoms): 39 s (16 k-points) and 1.7 min (64 k-points) on 4 vCPUs (Intel Xeon).", "Our DFT code, r²SCAN single point with band energies, 2 runs (20 atoms, 48 k-points): 62 s (bands at 20 k-points) and 2.0 min (bands at 67 k-points) on 16 vCPUs (AMD EPYC).", "Our DFT code, r²SCAN single point with band energies, 2 runs (20 atoms): 1.7 min (54 k-points, bands at 4 k-points) and 2.2 min (48 k-points, bands at 7 k-points) on 4 vCPUs (Intel Xeon).", "Our DFT code, HSE06 single point with band energies (20 atoms, 36 k-points, bands at 3 k-points): 5.1 min on 32 vCPUs (Intel Xeon).", "Our DFT code, r²SCAN DFPT Γ-point phonons, permittivity and Born charges with their ground state (20 atoms, 64 k-points, 240-point k-mesh for the field's response in a reduced basis): 1.9 h on 16 vCPUs (AMD EPYC).", "pydefect, finite-size charge corrections, 23 runs: 2 to 3 s each on 4 vCPUs (AMD EPYC), summing to 59 s.", "Its runs, timed or not, include those on the perfect crystal, and any on an element, but not those behind its hull of competing phases."]}}